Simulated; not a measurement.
{"formula": "Ca5FeO6", "space_group": "C2/m", "property": "magnetic ground state among collinear orders", "method": {"name": "r²SCAN+U (U = 2.5 eV on Fe)", "program": "dft", "known_error": "On oxides and halides with a U in our tests, it told rightly whether a magnet has a net moment or is an antiferromagnet in 158 of 184, missed measured ordered moments by 0.3 μB on average, and gave an order to 10 of 11 that really have none. Its competing phases and elements may have used one too. Put on one zero, their energies agreed within 0.13 meV per atom in nine of ten, but about one magnetic run in fifty ended in another state."}, "notes": ["The moments are spins alone, and a site's is that within a sphere whose radius is about 0.4 of its atom's shortest bond.", "A label such as O1 counts that element's sites, in the structure's order.", "In our tests on oxides, the gap in r²SCAN with a U missed measured ones by 0.5 eV on average, and was about as often too wide as too narrow."], "caution": "Some of these results are doubtful; see the notes after them.", "structure": {"cell": {"a": 5.752, "b": 10.073, "c": 5.743, "beta": 108.51}, "sites": [["Ca", "2a", 0, 0, 0], ["Ca", "4g", 0, 0.335, 0], ["Ca", "4h", 0, 0.1695, 0.5], ["Fe", "2d", 0, 0.5, 0.5], ["O", "4i", 0.2674, 0, 0.7313], ["O", "8j", 0.2484, 0.1646, 0.2476]], "relaxed_in": "r²SCAN+U (U = 2.5 eV on Fe)", "starting_structure": "a calculated one from the Alexandria database"}, "values": {"magnetic_order": "antiferromagnetic", "kind_of_order_is_decided_in_this_method": false, "net_moment_μB_per_formula_unit": 0.0, "site_moments_μB": {"Fe": [3.5, -3.5], "O1": [0.05, -0.05], "O2": [0.03, -0.03]}, "list_of_orders": [{"order": "the ground state's order (spins opposed in half of the Fe–Fe pairs at 5.75 Å and none at 5.80 Å)", "energy_meV_per_magnetic_atom": -0.3}, {"order": "spins opposed in none of the Fe–Fe pairs at 5.75 Å and all at 5.80 Å", "energy_meV_per_magnetic_atom": -0.3}, {"order": "spins opposed in half of the Fe–Fe pairs at 5.75 Å and half at 5.80 Å", "energy_meV_per_magnetic_atom": -0.3}, {"order": "spins opposed in half of the Fe–Fe pairs at 5.75 Å and all at 5.80 Å", "energy_meV_per_magnetic_atom": -0.2}, {"order": "spins opposed in all of the Fe–Fe pairs at 5.75 Å and half at 5.80 Å", "energy_meV_per_magnetic_atom": -0.1}, {"order": "parallel spins", "energy_meV_per_magnetic_atom": 0}]}, "ground_state": {"method": "r²SCAN+U", "program": "dft", "energy_above_hull_meV_per_atom": 34}, "notes_on_the_results": {"notes": ["By their coarse meshes of k-points, the list's energies can be several meV off.", "The lowest orders that were compared lie within 1 meV per magnetic atom of each other, so in this method the crystal would order only below about 10 K, if at all, unless other pairs of spins couple more strongly.", "The lowest calculated mixture of competing phases rests on the fitted energy of Fe, with which that metal's compounds are usually off by 0.1 eV for each of its atoms, and seldom by over 0.3. Alloys and other metal-rich compounds of Fe are left out in r²SCAN+U, and one of them might lower the mixture.", "The magnetic order is undecided, since the lowest states are too close to rank with confidence. One of them has a net moment of 4.0 μB per formula unit, and the values are for another. Spins are opposed in half of the Fe–Fe pairs at 5.75 Å and in none at 5.80 Å. The spins form alternating (001) layers, 5.4 Å apart.", "This is the lowest state found from seven collinear starts. The list's distances and energies, per Fe, are from rougher runs with fewer k-points, on the structure relaxed from parallel spins. With the full k-points, and relaxed only where that promised a gain, this state lies 0.3 meV per Fe below parallel spins. Relaxing this order promised next to no gain, so its structure is the one to which the parallel start relaxed. The gap depends on the order: in r²SCAN+U and on the same k-points, another state, with a net moment of 4.0 μB per formula unit, has a gap that is 0.25 eV narrower. The list leaves out the state without moments, which lies at +2174.", "The electrons with a U may settle in several states, and this is the lowest that a search found in this cell."]}}